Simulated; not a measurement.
{"formula": "SrCoGe3", "space_group": "I4mm", "property": "optical response and colour of a metal", "method": {"name": "r²SCAN", "program": "dft", "known_error": "In our tests on 21 metals, its reflectance near 633 nm missed the measured one by 4 percentage points in the median, but by 19 to 28 in copper, TiN and AuAl₂, and in an earlier test by 38 in VN."}, "notes": ["The spectrum is that of independent particles, without local fields or spin–orbit coupling. The free electrons' damping isn't calculated, but taken as 0.1 eV. The transitions between bands are smeared by 0.1 eV, and their lifetimes, which would smooth peaks and dips, are left out.", "A reflectance is a flat surface's at normal incidence, and the colour is that of its mirror reflection in daylight. They and ε are means over polarisations. The film is free-standing and has that mean ε, and the sunlight is AM1.5G. The sphere is far smaller than the wavelength, and a value for a range is a mean over photon energy. The dip is the lowest clear local minimum from 390 to 750 nm, and its place is only rough.", "The lowest plasmon is taken as the first energy at which ε₁ rises through zero with an ε₂ under 2, or under 5 if that zero is sharp. The strongest peak of energy loss can lie far higher. Over 8 eV ε₁ often grazes zero, so the plasmon can be many eV wide, and another zero could have counted. Its energy hasn't been tested against measurement.", "The remaining notes are on the crystal's structure and ground state.", "r²SCAN puts the magnetic metals Cr, Fe and Co too low in energy beside many of their compounds, so one that has been made can seem unstable, most of all where that element is among its competing phases."], "values": {"unscreened_plasma_energy_of_free_electrons_eV": 3.66, "least_unscreened_plasma_energy_over_polarisations_eV": 3.29, "polarisation_of_plasmon_and_onset": "along c", "lowest_plasmon_eV": 15.64, "interband_onset_eV": null, "reflectance_percent": {"450 nm": 51, "550 nm": 50, "633 nm": 52, "650 nm": 54}, "permittivity_at_633_nm": {"ε1": -0.42, "ε2": 17}, "dip_in_reflectance": {"wavelength_nm": 400, "reflectance_percent": 44}, "interband_ε2": {"0.5 eV": 48, "0.75 eV": 37, "1 eV": 57, "1.25 eV": 40, "1.5 eV": 22, "2 eV": 17, "3 eV": 13, "5 eV": 8.8}, "plasmonic_quality_−ε1/ε2_at_633_nm": 0.02, "colour_CIELAB": {"L*": 77, "a*": 0, "b*": -1, "C*": 1}, "sunlight_absorbed_by_an_opaque_piece_percent": 41, "daylight_through_a_10_nm_film_percent": 25, "width_of_hyperbolic_range_eV": 0.0, "absorption_of_a_small_sphere_in_water_um2_per_um3": {"400 to 700 nm": 16, "700 to 1350 nm": 4.8}, "mean_interband_ε2_from_800_to_2500_nm": 41}, "structure": {"cell": {"a": 4.353, "c": 9.904}, "sites": [["Sr", "2a", 0, 0, 0], ["Co", "2a", 0, 0, 0.3445], ["Ge", "2a", 0, 0, 0.5761], ["Ge", "4b", 0, 0.5, 0.2501]], "relaxed_in": "r²SCAN", "starting_structure": "a calculated one, made by putting other elements into a structure from the Materials Project or the Crystallography Open Database and relaxing it with the learned potential PET-OMat"}, "ground_state": {"method": "r²SCAN", "program": "dft", "energy_above_hull_meV_per_atom": 36, "magnetic_order": "none"}, "notes_on_the_results": {"notes": ["The free electrons' plasma energy is 3.66 eV (3.3 across c and 4.3 along c). The plasmon is given for light polarised along c, where the crystal conducts best. That polarisation's ε₁ first rises through zero at 1.35 eV, but with an ε₂ of 19 that is too damped to count as a plasmon. The lowest zero that is sharp, or has little loss, is the plasmon at 15.64 eV.", "Up to 8 eV, the mean ε₂ of the transitions between bands has local peaks of 65 at 1.1 eV and 15 at 4.5 eV. For light polarised along c, the ε₂ of the transitions between bands is already over 1 at 0.3 eV, the lowest energy that is looked at, so no onset is given. A clear window, in which it stays under 1 just above the plasmon, is looked for only where the plasmon lies under 5 eV.", "At 633 nm, by axis, ε is −2.8 + 16i across c and 4.3 + 19i along c. Depending on the polarisation, it reflects 54% across c and 50% along c, a contrast of 4 points.", "Between 0.5 and 5 eV, a small sphere of it in water absorbs with its most prominent peak at 4.06 eV, where its cross-section for each volume is 39 μm² per μm³ and ε is −0.54 + 9.8i for the polarisation that absorbs most. By 5 eV that cross-section has risen further, to 60. The sphere's plasmon needs ε₁ near −3.5 and a small ε₂.", "From 1.36 eV to 2.12 eV, ε₁ is negative for one polarisation and positive for another, and that is the widest of several such stretches. But to count as hyperbolic it has to be larger in size than ε₂ in both, and no such range is 0.05 eV wide. Within that stretch it comes nearest at 1.52 eV, where ε is −12 + 23i across c and 4.9 + 21i along c."]}, "run_times": {"this_property": ["r²SCAN single point with independent-particle optics (5 atoms, 600 k-points, 38 empty bands, k·p interpolation between the k-points): 3.6 min on 4 vCPUs (AMD EPYC)."]}}